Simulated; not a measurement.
{"step": "Si–Si + H₂ → Si–H + H–Si", "site": "a vacancy of O", "place": "1.9 Å into the amorphous SiO₂ from interface 1, amorphous Hf₀.₅Zr₀.₅O₂ under amorphous SiO₂", "stack": "amorphous Hf₀.₅Zr₀.₅O₂ on amorphous SiO₂", "series": ["the step Si–Si + H₂ → Si–H + H–Si, at the O vacancy of amorphous SiO₂ in a stack of amorphous Hf₀.₅Zr₀.₅O₂ on amorphous SiO₂, by its depth at interface 1, amorphous Hf₀.₅Zr₀.₅O₂ under amorphous SiO₂"], "model": "The clean cell has 225 atoms and is 11.0 × 11.0 Å in the plane. It repeats 12 Å of amorphous Hf₀.₅Zr₀.₅O₂ and 12 Å of amorphous SiO₂, with no vacuum. The periodic stack has 12 Å of amorphous Hf₀.₅Zr₀.₅O₂ and 12 Å of amorphous SiO₂, with two abrupt interfaces and no hydrogen. Both glasses were melted and quenched together, with walls to keep their cations from mixing, on the learned potential NEP89, and then annealed on the learned potential PET-MAD, while a restraint kept the layers from polarising along the normal. This one was chosen from 12 that r²SCAN relaxed, by their energies, gaps, built-in fields and odd coordinations. It was made with Hf, of which Zr then replaced half. r²SCAN aged it by keeping whichever of 483 local disturbances lowered it, and relaxed its atoms and its period at a fixed area. It is one model of many possible local structures.", "method": "Plane-wave PAW DFT in our DFT code, with waves that fade out about a cutoff of 510 eV and end at 561, the one k-point (¼, ¼, ¼) and 0.01 eV of Gaussian smearing. A model of springs sketched routes for this step, with its possible partners and the sides from which they meet. A learned potential followed those, and proposed 2 routes. The meta-GGA r²SCAN took a single point at each one's top, and relaxed the ends of each, with all atoms free in a fixed lattice. It ran a climbing-image nudged elastic band of five inner images on 1 of them. The screened hybrid HSE06 then relaxed that route's ends and band again. The values in the double range-separated hybrid HISS are single points on HSE06's structures. The values in r²SCAN+rVV10 and the GGA RPBE are single points on r²SCAN's structures. The periodic images of each stage's fitted dipole are removed by this study's own model of layered dielectrics. Every functional's start, top and end were solved with a search for lower electronic states. This is one step at one site of one model, and another mechanism can be lower. The energies have no vibrations, tunnelling or temperature.", "known_errors": "Against 10 measured activation energies of H₂'s reaction with dangling bonds and of the H's loss, with zero-point terms, HSE06 was 0.35 eV off on average (16% of their size). That missed our marks, but beat predicting no change between like cases. The others' mean misses were: HISS 0.36 eV (17%), r²SCAN 0.39 eV (18%). At the Si and Ge of a channel, its barriers counted from H₂ in the gas were on average 0.33 eV too low (21%), and its energies to free an H atom 0.48 eV too high (18%). Some of the measured barriers count from H₂ dissolved in the oxide, which could move that first error by 0.1 eV (6%) either way. Those are all in Si, SiGe, SiC or SiO₂, and no other material's, passivant's or step's energy was checked. In 162 cases drawn at random, a wider search from another seed found a top over 0.1 eV lower in r²SCAN for 11, by up to 1.05 eV (65% of its barrier). In 124 cases, VASP's r²SCAN barrier on the same structures differed by 0.01 eV on average (0.9%). A site alone was relaxed once from the clean stack's structure, with no search for lower forms. ", "notes": ["In HSE06 and r²SCAN an atom over 5 Å away moves by over 0.4 Å between the ends, so the energies may include a change in the stack itself."], "conventions": "The reaction energy is the end's less the start's. Each is this route's own local minimum, with the reactants or the products side by side, and their lowest form can lie well under it. Atoms keep their numbers in the clean stack, but for added ones and the site's own H, which follow those, and z runs across the layers. Each near atom is given in one periodic image, so a bond may cross the cell's edge. An IAO charge is an atom's charge in our DFT code's intrinsic atomic orbitals.", "bonds_in_HSE06": {"broken": ["Zr11–O69", "Hf20–O50", "Si129–Si154", "H226–H227"], "formed": ["Hf14–O50", "Hf40–O162", "Si129–H226", "Si154–H227"]}, "barrier_eV": {"HSE06": 2.76, "HISS": 2.94, "r²SCAN": 2.69, "r²SCAN+rVV10": 2.71, "RPBE": 2.59}, "reverse_barrier_eV": {"HSE06": 2.19, "HISS": 2.44, "r²SCAN": 2.08, "r²SCAN+rVV10": 2.05, "RPBE": 1.79}, "reaction_energy_eV": {"HSE06": 0.57, "HISS": 0.5, "r²SCAN": 0.61, "r²SCAN+rVV10": 0.65, "RPBE": 0.79}, "eV over the neutral site alone and H₂ in the gas": {"start": {"HSE06": 0.12, "HISS": 0.09, "r²SCAN": 0.02, "r²SCAN+rVV10": -0.09, "RPBE": 0.34}, "top": {"HSE06": 2.88, "HISS": 3.03, "r²SCAN": 2.72, "r²SCAN+rVV10": 2.61, "RPBE": 2.93}, "end": {"HSE06": 0.69, "HISS": 0.59, "r²SCAN": 0.64, "r²SCAN+rVV10": 0.56, "RPBE": 1.13}}, "agreement_of_the_functionals": {"spread_of_the_barrier": "0.35 eV, or 13% of HSE06's barrier", "all_give_the_reaction_energy_one_sign": true}, "paths": {"HSE06": {"distance_along_it_angstrom": [0.0, 0.42, 2.01, 2.79, 4.37, 6.07, 7.84], "uncorrected_energy_eV": [0.0, 0.02, 0.19, 0.32, 2.76, 0.9, 0.57], "lengths_angstrom": {"Zr11–O69": [2.66, 2.65, 2.64, 2.64, 2.62, 2.59, 3.04], "Hf14–O50": [2.93, 2.93, 2.96, 2.96, 2.96, 2.91, 2.27], "Hf20–O50": [2.33, 2.33, 2.32, 2.32, 2.32, 2.36, 3.06], "Hf40–O162": [3.55, 3.56, 3.57, 3.56, 3.44, 3.08, 2.8], "Si129–Si154": [2.38, 2.38, 2.38, 2.38, 2.73, 3.12, 3.16], "Si129–H226": [3.73, 3.51, 2.72, 2.48, 1.69, 1.47, 1.46], "Si154–H227": [3.13, 3.04, 2.9, 2.56, 1.73, 1.44, 1.45], "H226–H227": [0.74, 0.74, 0.74, 0.74, 1.16, 2.0, 2.17]}}, "r²SCAN": {"distance_along_it_angstrom": [0.0, 0.34, 1.69, 3.08, 4.46, 6.26, 8.1], "uncorrected_energy_eV": [0.0, 0.01, 0.15, 0.44, 2.69, 0.91, 0.61], "lengths_angstrom": {"Zr11–O69": [2.61, 2.6, 2.59, 2.57, 2.56, 2.52, 3.01], "Hf14–O50": [2.9, 2.92, 2.94, 2.96, 2.96, 2.91, 2.27], "Hf20–O50": [2.33, 2.32, 2.32, 2.31, 2.3, 2.35, 3.05], "Hf40–O162": [3.55, 3.55, 3.56, 3.56, 3.45, 3.03, 2.76], "Si129–Si154": [2.38, 2.38, 2.38, 2.39, 2.73, 3.14, 3.17], "Si129–H226": [3.73, 3.58, 2.83, 2.41, 1.72, 1.47, 1.46], "Si154–H227": [3.14, 3.08, 3.1, 2.47, 1.73, 1.44, 1.45], "H226–H227": [0.74, 0.74, 0.74, 0.74, 1.18, 2.01, 2.17]}}}, "hydrogen's_vibrations_in_r²SCAN": {"moving_atoms_with_all_others_held": ["H226", "H227"], "harmonic_modes_per_cm": {"start": [191, 272, 328, 339, 427, 4395], "top": ["1042i", 739, 1001, 1107, 1397, 2081], "end": [757, 789, 941, 1153, 2328, 2367], "H₂ in the gas": [4437]}, "zero_point_energy_to_add_eV": {"barrier": {"H": 0.023, "D": 0.016}, "top_over_H₂_in_the_gas": {"H": 0.12, "D": 0.08}, "reverse_barrier": {"H": -0.125, "D": -0.088}, "reaction_energy": {"H": 0.148, "D": 0.105}}}, "rates": {"about": "Estimates as (kT/h) exp(−barrier/kT), with any zero-point term above, and with no entropy or tunnelling. They are for atoms that already lie as at that end, so the supply of a reactant isn't in them. A barrier under 0.15 eV has none, nor has a path with no top between its ends, or an end that is held or that lies over a dip. The isotope ratio is from the harmonic partition functions of the modes above. An error of 0.1 eV is a factor of 18 at 125 °C, and of 6 at 400 °C.", "forward at 125 °C": {"log10_per_second": {"HSE06": -22.3, "HISS": -24.6, "r²SCAN": -21.4, "r²SCAN+rVV10": -21.7, "RPBE": -20.2}, "spread_in_decades": 4.4, "rate_over_that_with_D_for_every_moving_H": 1.9}, "forward at 400 °C": {"log10_per_second": {"HSE06": -7.7, "HISS": -9.0, "r²SCAN": -7.2, "r²SCAN+rVV10": -7.3, "RPBE": -6.4}, "spread_in_decades": 2.6, "rate_over_that_with_D_for_every_moving_H": 2.0}, "reverse at 125 °C": {"log10_per_second": {"HSE06": -13.2, "HISS": -16.4, "r²SCAN": -11.8, "r²SCAN+rVV10": -11.4, "RPBE": -8.2}, "spread_in_decades": 8.2, "rate_over_that_with_D_for_every_moving_H": 3.1}, "reverse at 400 °C": {"log10_per_second": {"HSE06": -2.3, "HISS": -4.2, "r²SCAN": -1.5, "r²SCAN+rVV10": -1.3, "RPBE": 0.7}, "spread_in_decades": 4.9, "rate_over_that_with_D_for_every_moving_H": 2.1}}, "electrons_in_HSE06": {"gap of amorphous Hf₀.₅Zr₀.₅O₂, eV": 5.31, "start": {"iao_charges": {"H226": -0.03, "H227": 0.03, "Si154": 1.33, "Si129": 1.39}, "localised orbitals over the valence edge of amorphous Hf₀.₅Zr₀.₅O₂": [{"eV": 0.2, "spin": "both", "filling": 1.0, "largest_shares": {"Si129": 0.2, "Si154": 0.19, "O44": 0.13, "O197": 0.08}}]}, "top": {"iao_charges": {"H226": -0.23, "H227": 0.01, "Si154": 1.4, "Si129": 1.51}, "localised orbitals over the valence edge of amorphous Hf₀.₅Zr₀.₅O₂": [{"eV": 1.83, "spin": "both", "filling": 1.0, "largest_shares": {"H226": 0.33, "H227": 0.15, "Si154": 0.13, "Si129": 0.06}}]}, "end": {"iao_charges": {"H226": -0.16, "H227": -0.21, "Si154": 1.54, "Si129": 1.54}, "localised orbitals over the valence edge of amorphous Hf₀.₅Zr₀.₅O₂": [{"eV": -0.08, "spin": "both", "filling": 1.0, "largest_shares": {"H226": 0.23, "O44": 0.2, "O116": 0.14, "H227": 0.06}}]}}, "ends_in_HSE06": {"start": [{"atom": "H226", "bonds_angstrom": {"H227": 0.744}}, {"atom": "H227", "bonds_angstrom": {"H226": 0.744}}, {"atom": "Si154", "bonds_angstrom": {"O44": 1.614, "O197": 1.615, "O162": 1.678, "Si129": 2.379}, "bond_angles_degrees": [97.5, 103.8, 104.4, 114.6, 117.3, 118.8]}, {"atom": "Si129", "bonds_angstrom": {"O51": 1.622, "O116": 1.627, "O164": 1.648, "Si154": 2.379}, "bond_angles_degrees": [103.7, 105.0, 108.5, 110.5, 110.7, 117.7]}], "end": [{"atom": "H226", "bonds_angstrom": {"Si129": 1.455}}, {"atom": "H227", "bonds_angstrom": {"Si154": 1.455}}, {"atom": "Si154", "bonds_angstrom": {"H227": 1.455, "O197": 1.588, "O44": 1.602, "O162": 1.672}, "bond_angles_degrees": [98.7, 99.7, 105.0, 114.5, 115.7, 122.7]}, {"atom": "Si129", "bonds_angstrom": {"H226": 1.455, "O51": 1.618, "O116": 1.619, "O164": 1.652}, "bond_angles_degrees": [102.2, 102.4, 108.6, 109.3, 116.3, 118.2]}]}, "near_atoms_in_HSE06_angstrom": {"start": {"H227": [-2.21, 0.01, 0.07], "H226": [-2.64, -0.51, -0.23], "Si129": [0.9, -0.99, 0.84], "Si154": [0.61, 1.33, 0.44], "O44": [-0.89, 1.92, 0.32], "O164": [1.58, -1.72, -0.48], "O116": [-0.39, -1.84, 1.36], "O162": [1.19, 1.94, -1.01], "O51": [1.95, -1.08, 2.07], "O210": [-1.28, 1.2, -2.42], "O197": [1.52, 2.04, 1.57], "Hf36": [-0.86, 2.83, -1.47], "O209": [-0.83, -2.97, -0.88], "Si153": [2.96, -1.39, -1.23], "O191": [2.81, -0.13, -2.22], "Si148": [-1.15, -3.09, 0.68], "O200": [-2.94, 0.16, 2.8], "O58": [3.97, -1.01, 0.01], "Hf24": [3.01, 1.94, -2.01], "Si139": [2.16, -0.74, 3.63], "O76": [-2.76, -3.0, 0.84], "O47": [-3.15, -1.45, -2.78], "Si151": [2.19, 2.2, 3.02], "O217": [1.99, 0.84, 3.86], "O207": [-0.18, 4.57, -0.36], "O72": [4.23, 1.86, -0.48], "O173": [-0.55, 4.15, 2.42], "O192": [-4.76, 1.17, 1.17], "Si155": [-4.5, 0.1, 2.32], "O161": [-4.94, 0.14, -1.26], "O83": [-4.97, -2.54, -0.45], "Hf14": [0.45, -3.33, -4.65], "Hf40": [1.4, 5.36, -1.96], "O50": [2.59, -4.95, -3.48], "Hf20": [3.91, 4.26, -4.17], "O69": [4.6, -4.99, -5.28], "Zr11": [5.32, -4.51, -7.8]}, "top, those over 0.1 Å from the start": {"H227": [0.0, 0.0, 0.0], "H226": [-0.51, -0.94, -0.43], "Si129": [0.72, -1.19, 0.7], "Si154": [0.66, 1.53, 0.47], "O44": [-0.86, 2.07, 0.36], "O164": [1.64, -1.82, -0.49], "O116": [-0.34, -2.12, 1.52], "O162": [1.25, 2.1, -0.98], "O51": [1.77, -0.91, 1.94], "O197": [1.58, 2.1, 1.64], "O209": [-0.76, -3.33, -0.77], "Si148": [-1.16, -3.29, 0.78], "Si139": [2.14, -0.74, 3.49], "Si151": [2.22, 2.2, 3.12], "O173": [-0.54, 4.01, 2.47]}, "end, those over 0.1 Å from the start": {"H227": [1.75, 0.58, 0.1], "H226": [-0.22, -0.26, 0.48], "Si129": [0.73, -1.29, 0.89], "Si154": [1.02, 1.81, 0.33], "O44": [-0.58, 1.91, 0.21], "O116": [-0.23, -2.36, 1.65], "O162": [1.42, 2.65, -1.06], "O51": [1.77, -0.88, 2.06], "O210": [-1.16, 1.14, -2.44], "O197": [1.61, 2.39, 1.69], "Hf36": [-0.79, 2.83, -1.58], "O209": [-0.88, -3.0, -0.75], "Si153": [2.93, -1.29, -1.16], "O191": [2.76, 0.01, -2.12], "Si148": [-1.23, -3.27, 0.79], "Hf24": [3.15, 2.06, -2.09], "Si139": [2.08, -0.63, 3.61], "O76": [-2.82, -2.97, 0.91], "Si151": [2.16, 2.34, 3.2], "O217": [1.89, 0.93, 3.92], "O207": [-0.38, 4.55, -0.4], "O72": [4.31, 1.95, -0.52], "O173": [-0.61, 3.99, 2.39], "Hf14": [0.55, -3.42, -4.47], "O50": [2.18, -4.58, -3.41], "Hf20": [4.06, 4.18, -4.31], "O69": [4.51, -4.97, -5.1], "Zr11": [5.39, -4.45, -7.97]}}, "run_times": ["r²SCAN relaxation in our DFT code (225 atoms): 88 s on 16 vCPUs (AMD EPYC).", "r²SCAN single point with a search for lower states in our DFT code (225 atoms): 170 s on 16 vCPUs (AMD EPYC).", "sketches of the reaction's routes from a model of springs: 5 s on 2 vCPUs (AMD EPYC).", "searches for saddles and their ends with a learned potential, and not DFT (226 atoms): 59 s on one shared H100.", "r²SCAN single point in our DFT code, 2 runs (226 atoms): 66 to 72 s each on 16 vCPUs (AMD EPYC, Intel Xeon).", "r²SCAN relaxation of a reaction's end in our DFT code, 4 runs (226 atoms): 90 to 1,327 s each on 16 vCPUs (AMD EPYC, Intel Xeon).", "r²SCAN elastic band in our DFT code (226 atoms): 4,381 s on 16 vCPUs (Intel Xeon).", "r²SCAN single point with a search for lower states in our DFT code, 4 runs (224 to 226 atoms): 14 to 17 s each on one H100.", "r²SCAN relaxation of a reaction's end in our DFT code (224 atoms): 14 s on one H100.", "HSE06 relaxation in our DFT code (225 atoms): 561 s on 16 vCPUs (AMD EPYC).", "HSE06 single point with a search for lower states in our DFT code (225 atoms): 45 s on one H200.", "HSE06 relaxation of a reaction's end in our DFT code, 3 runs (224 to 226 atoms): 18 to 26 s each on one H100.", "HSE06 elastic band in our DFT code (226 atoms): 159 s on one H100.", "HSE06 single point with a search for lower states in our DFT code, 4 runs (224 to 226 atoms): 43 to 45 s each on one H100.", "HISS single point with a search for lower states in our DFT code, 4 runs (224 to 226 atoms): 61 to 63 s each on one H100.", "HISS single point with a search for lower states in our DFT code (225 atoms): 69 s on one H200.", "RPBE single point with a search for lower states in our DFT code, 4 runs (224 to 226 atoms): 10 to 12 s each on one H100.", "RPBE single point with a search for lower states in our DFT code (225 atoms): 173 s on 16 vCPUs (AMD EPYC 9755).", "r²SCAN+rVV10 single point with a search for lower states in our DFT code, 4 runs (224 to 226 atoms): 11 to 12 s each on one H100.", "r²SCAN+rVV10 single point with a search for lower states in our DFT code (225 atoms): 168 s on 16 vCPUs (Intel Xeon).", "r²SCAN displacements of hydrogen in our DFT code, 3 runs (226 atoms): 576 to 782 s each on 16 vCPUs (AMD EPYC 9755, Intel Xeon 6975P-C, Intel Xeon Platinum 8375C)."]}